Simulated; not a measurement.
{"formula": "Cd4As2I3", "space_group": "Pa-3", "property": "relaxed structure and ground state", "method": {"name": "LAK", "program": "VASP 6.6.1", "in_general": "The crystal is relaxed with density functional theory in VASP, a plane-wave PAW code, using LAK, a meta-GGA functional, with spin. DFT starts from a learned potential's guess (PET-MAD or PET-OMat) where that lies near the starting structure, and from the starting structure too where the guess goes far. A few collinear magnetic orders are tried wherever a moment survives, and the relaxation keeps the starting symmetry unless such an order lowers it. All this is at 0 K, for perfectly ordered crystals, without zero-point energy, spin–orbit coupling, a Hubbard U or long-range dispersion forces. VASP gives the energies, forces and stresses, and our own optimiser moves the atoms and the cell, with the stress corrected for the finite cutoff.", "caveats": ["Spin–orbit coupling, which is left out, may narrow this gap. In our tests on 207 iodides, pooled over methods from PBE and r²SCAN to hybrids and G₀W₀, it took 0.2 eV off the gap in the median, and up to 0.5."]}, "structure": {"cell": {"a": 13.444}, "sites": [["Cd", "8c", 0.222, 0.222, 0.222], ["Cd", "24d", 0.0044, 0.2422, 0.5355], ["As", "8c", 0.1093, 0.1093, 0.1093], ["As", "8c", 0.4473, 0.4473, 0.4473], ["I", "24d", 0.0628, 0.7377, 0.6836]], "relaxed_in": "LAK", "starting_structure": "a measured one from the Crystallography Open Database", "before_relaxation": {"space_group": "Pa-3", "cell": {"a": 12.993}, "sites": [["Cd", "8c", 0.2176, 0.2176, 0.2176], ["Cd", "24d", 0.0048, 0.2417, 0.5341], ["As", "8c", 0.1033, 0.1033, 0.1033], ["As", "8c", 0.4467, 0.4467, 0.4467], ["I", "24d", 0.0631, 0.7433, 0.6862]]}}, "values": {"volume_Å3_per_atom": 33.75, "density_g_per_cm3": 5.36, "formation_energy_eV_per_atom": -0.523, "band_gap_eV": 1.68, "least_direct_gap_eV": 1.68, "magnetic_order": "none"}, "measured": ["Measured at an unlisted temperature: a = 12.993 Å (Gallay et al., Acta Crystallographica B, 1975; COD 1001624). The relaxed volume is 10.8% larger. In the measured cell, the relaxed fractional coordinates put every atom within 0.14 Å of its measured place."], "notes_on_the_results": {"notes": ["Relaxed Cd₄As₂I₃: space group Pa-3, 72 atoms in the primitive cell, 33.75 Å³ per atom, 5.36 g/cm³", "Neighbours: Cd1 has 1 As at 2.63 Å and 3 I at 2.99 Å [CdAsI₃, with angles of 91 and 124°]. Cd2 has 2 As at 2.64 and 2.67 Å (147° apart) and 2 I at 3.09 and 3.42 Å [CdAs₂I₂, with angles of 78 to 147°; 2 more I at 3.79 to 3.88 Å]. As1 has 4 Cd (1 at 2.63 and 3 at 2.64 Å). As2 has 1 As at 2.45 Å and 3 Cd at 2.67 Å. I has 3 Cd (1 at 2.99, 1 at 3.09 and 1 at 3.42 Å). The shortest Cd–Cd distance is 3.88 Å.", "Formation energy: −0.523 eV per atom, from hcp Cd (space group P6_3/mmc), grey As (space group R-3m) and solid I₂ (space group Cmce).", "Magnetism: no moments survive from a start with parallel spins.", "Band gap (LAK): 1.68 eV, direct, at Γ. Spin–orbit coupling, which is left out, may narrow this gap. In our tests on 207 iodides, pooled over methods from PBE and r²SCAN to hybrids and G₀W₀, it took 0.2 eV off the gap in the median, and up to 0.5."]}, "run_times": {"this_calculation": ["The learned potential PET-MAD, first guess at the structure, which DFT may not use (72 atoms): 12 s on 4 vCPUs (Intel Xeon).", "VASP, LAK single point, 2 runs (72 atoms): 35 min (4 k-points, spin-polarised, light settings) and 53 min (3×3×3 k-mesh) on 16 vCPUs.", "The learned potential PET-OMat, finite-difference Hessian to precondition DFT's relaxation (72 atoms): 12 s on 4 vCPUs (Intel Xeon).", "VASP, LAK relaxation (72 atoms, 4 k-points, 9 steps): 2.6 h on 16 vCPUs (AMD EPYC).", "VASP, LAK single point with band energies (72 atoms, 4 k-points, bands at 27 k-points): 2.5 h on 16 vCPUs (Intel Xeon).", "Together these used 105 vCPU-hours."]}}